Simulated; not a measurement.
{"formula": "Zr3Ni6Ge5", "space_group": "Pmmn", "property": "orbital make-up of the electronic states", "method": {"name": "r²SCAN, with Löwdin's projections of the states", "program": "our DFT code", "known_error": "In our tests on 61 crystals, our DFT code and VASP agreed within 0.05 eV on a centre and 1 point on a share nine times in ten, but another choice of orbitals often changes a share by 10 to 60% of itself, and typically moves a centre by 0.1 eV, or by 0.3 for an early metal's d and 0.7 for a metal's p."}, "notes": ["Our DFT code projects the states on free atoms' orbitals, made orthogonal by Löwdin's method, and our own script averages over energy, so counts and shares are approximate.", "A shell's centre is the mean energy of the middle 80% of its filled states, over all its element's atoms, and its marks are the means around their 10% and 90% points. Its count includes its share of the bonds, so a formally empty shell has one too.", "Energies are from the Fermi level, and states are counted down to −12 eV, or −17 for Zr 4d, Ge 4s and Ge 4p. A shell may have gaps between its marks, so its centre is a mean and needn't be a level. Weight in a distant band can pull a mark far out, and the centre too.", "Densities of states are of both spins, and are converged to about 5%, except beside narrow peaks and in dips. Those at the Fermi level are averaged over about 0.1 eV, so beside a steep edge they take in its tail.", "The rest of the states lies in shells that aren't named, such as most elements' outer s, or in no orbital, as between the atoms. Most metals' empty p shells aren't projected on, so their neighbours' counts and shares take in part of that weight."], "values": {"filled_shells": {"Zr 4d": {"electrons_per_atom": 3.1, "centre_eV": -2.7, "lower_mark_eV": -7.1, "upper_mark_eV": -0.5}, "Ni 3d": {"electrons_per_atom": 8.9, "centre_eV": -2.18, "lower_mark_eV": -3.9, "upper_mark_eV": -0.8}, "Ge 4s": {"electrons_per_atom": 1.4, "centre_eV": -9.58, "lower_mark_eV": -11.3, "upper_mark_eV": -5.2}, "Ge 4p": {"electrons_per_atom": 3.1, "centre_eV": -3.89, "lower_mark_eV": -6.4, "upper_mark_eV": -1.1}}, "states_at_the_fermi_level_per_eV_per_atom": 0.44, "mean_states_per_eV_per_atom_in_ranges_from_the_fermi_level": {"−1.5 to 0 eV": 0.86, "−0.3 to 0 eV": 0.68, "0 to 0.3 eV": 0.44, "0 to 1.5 eV": 0.43}, "shares_at_the_fermi_level_percent": {"Ni 3d": 52, "Zr 4d": 25, "Ge 4p": 18, "Ge 4s": 1, "the rest": 4}, "states_at_the_fermi_level_per_eV_per_atom_of_its_element": {"Zr 4d": 0.52, "Ni 3d": 0.54, "Ge 4s": 0.014, "Ge 4p": 0.22}}, "structure": {"origin_choice": 2, "cell": {"a": 3.883, "b": 11.861, "c": 8.729}, "sites": [["Zr", "2a", 0.25, 0.25, 0.2435], ["Zr", "4e", 0.25, 0.5747, 0.2383], ["Ni", "2b", 0.25, 0.75, 0.0084], ["Ni", "2b", 0.25, 0.75, 0.4761], ["Ni", "4e", 0.25, 0.09, 0.9965], ["Ni", "4e", 0.25, 0.5601, 0.5852], ["Ge", "2a", 0.25, 0.25, 0.8275], ["Ge", "4e", 0.25, 0.1317, 0.5308], ["Ge", "4e", 0.25, 0.5851, 0.8517]], "relaxed_in": "r²SCAN", "starting_structure": "a calculated one from the Alexandria database"}, "ground_state": {"method": "r²SCAN", "program": "our DFT code", "energy_above_hull_meV_per_atom": 17, "magnetic_order": "none"}, "notes_on_the_results": {"notes": ["Within 1.5 eV of the Fermi level the density of states, per eV and atom and averaged over about 0.1 eV, is highest (1.72) at the lower end of that range. Within 1.5 eV of the Fermi level it is lowest (0.30) at the upper end of that range."]}, "run_times": {"this_property": ["Our DFT code, r²SCAN single point with density of states (28 atoms, 108 k-points, 816-point k-mesh for the density of states): 5.0 min on 16 vCPUs (Intel Xeon)."]}}